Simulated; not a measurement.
{"formula": "BaCrS3", "space_group": "Cm", "property": "relaxed structure and formation energy", "method": {"name": "r²SCAN", "program": "dft", "known_error": "On magnetic metals in our tests, it missed measured formation enthalpies by 0.08 eV per atom and volumes by 2% on average. Its competing phases and elements may have used any of our builds. Put on one zero, their energies agreed within 0.13 meV per atom in nine of ten, but about one magnetic run in fifty ended in another state."}, "notes": ["The hull is built from a list of measured and predicted phases of these elements, in the same method. Most of those were relaxed by a learned potential and then loosely by DFT, which in a few left the potential's cell as it was.", "In our tests the cohesive energies of 22 transition metals missed by 0.4 eV per atom on average, and a compound carries its elements' errors in proportion.", "The states at the Fermi level are averaged over about 0.1 eV.", "A label such as Ba1 counts that element's sites, in the structure's order.", "The formation energy is relative to bcc Ba, antiferromagnetic bcc Cr and orthorhombic S₈.", "Without a U, r²SCAN can turn an insulating sulfide or selenide with moments into a metal, as r²SCAN did GaV₄S₈ in our tests, though most such metals had no gap in HSE06 either.", "r²SCAN can give a metal moments that are too large, or that the real one lacks, and can choose the wrong order."], "structure": {"cell": {"a": 11.788, "b": 6.566, "c": 5.801, "beta": 95.79}, "sites": [["Ba", "2a", 0, 0, 0], ["Ba", "2a", 0.3281, 0, 0.5048], ["Cr", "2a", 0.6556, 0, 0.7372], ["Cr", "2a", 0.6678, 0, 0.2656], ["S", "2a", 0.505, 0, 0.9728], ["S", "2a", 0.8236, 0, 0.5429], ["S", "4b", 0.0791, 0.2528, 0.4818], ["S", "4b", 0.2458, 0.2583, 0.0178]], "relaxed_in": "r²SCAN", "before_relaxation": {"source": "a guess, made by putting other elements into another crystal's structure, and relaxing or resizing it with learned potentials", "space_group": "Cmc2_1", "cell": {"a": 6.752, "b": 11.914, "c": 5.779}, "sites": [["Ba", "4a", 0, 0.175, 0], ["Cr", "4a", 0, 0.4621, 0.3074], ["S", "4a", 0, 0.303, 0.4895], ["S", "8b", 0.2335, 0.4387, 0.0146]]}}, "values": {"formation_energy_eV_per_atom": -1.445, "energy_above_hull_meV_per_atom": 91, "cohesive_energy_eV_per_atom": 4.32, "band_gap_eV": 0.0, "states_at_fermi_level_per_eV_per_atom": 0.62, "unenhanced_sommerfeld_coefficient_mJ_per_K2_per_mol_of_atoms": 1.47, "density_g_per_cm3": 4.25, "volume_Å3_per_atom": 22.34, "magnetic_order": "ferromagnetic", "kind_of_order_is_decided_in_this_method": true, "net_moment_μB_per_formula_unit": 2.01, "dimensions_of_bonding": 3, "is_polar": true, "nearest_neighbours_Å": {"Cr–S": 2.32, "Ba–S": 3.2}, "neighbours": {"Ba1 and Ba2": "12 S at 3.20 to 3.94 Å [BaS₁₂ anticuboctahedron]", "Cr1 and Cr2": "6 S at 2.32 to 2.44 Å and 1 Cr at 2.75 Å [CrS₆ octahedron, angles 81 to 96°]", "S1 and S2": "2 Cr at 2.32 to 2.43 Å (72 to 79° apart) and 4 Ba (3 at 3.20 to 3.29 and 1 at 3.89 to 3.94 Å)", "S3 and S4": "2 Cr at 2.32 to 2.44 Å (72 to 79° apart) and 4 Ba at 3.30 to 3.64 Å"}, "shortest_distances_of_other_pairs_Å": {"Ba–Cr": 3.96}, "lowest_mixture_of_other_formulas": [{"formula": "BaCr2S4", "space_group": "Pmmn", "share_of_atoms": 0.7, "formation_energy_eV_per_atom": -1.477, "structure_is_by_analogy": true}, {"formula": "BaS2", "space_group": "C2/c", "share_of_atoms": 0.3, "formation_energy_eV_per_atom": -1.672, "structure_is_from": "the Materials Project"}], "energy_above_that_mixture_meV_per_atom": 91}, "notes_on_the_results": {"notes": ["DFT reaches this structure both by itself and after a learned potential has taken the relaxation's first steps. No distortion of lower symmetry was looked for, except any that an order of spins or orbitals brings, so the crystal may be unstable against one.", "The crystal's relaxation began in space group Cmc2_1 with 10 atoms in the primitive cell, and didn't keep that symmetry.", "Through its 12 S, each Ba shares faces with 8 Ba and 6 Cr, and corners with 6 Ba and 6 Cr. Through its 6 S, each Cr shares faces with 6 Ba and 2 Cr, and corners with 6 Ba.", "Another structure of this formula, one built by analogy with a form of BaVS₃, in space group Cc, lies 1 meV per atom below the crystal, which counts as a tie, and has nearly the same volume."]}, "run_times": {"relaxation_and_ground_state": ["The learned potential PET-OMat, first guess at the structure, which DFT may not use (10 atoms): 9 s on 4 vCPUs (Intel Xeon).", "r²SCAN single point, 7 runs (10 atoms): from 13 s (144 k-points, light settings) to 30 s (216 k-points, spin-polarised, light settings) on 4 vCPUs (Intel Xeon), summing to 2.4 min.", "r²SCAN single point, 18 runs (spin-polarised): from 11 s (10 atoms, 144 k-points, light settings) to 67 s (20 atoms, 240 k-points) on 16 vCPUs, summing to 6.9 min.", "r²SCAN relaxation, 8 runs (spin-polarised): from 10 s (10 atoms, 72 k-points, 4 steps) to 2.1 min (20 atoms, 96 k-points, 11 steps) on 16 vCPUs, summing to 8.1 min.", "r²SCAN single point with band energies, 2 runs (10 atoms, 384 k-points, spin-polarised): 27 s (bands at 5 k-points) and 2.5 min (bands at 286 k-points) on 16 vCPUs (Intel Xeon).", "Together these used 5.0 vCPU-hours."]}}